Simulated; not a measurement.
{"material": "amorphous Ti₀.₇Si₀.₃O₁.₂₂N₀.₅₂ on 4H-SiC", "family": "amorphous insulators on GaN and silicon carbide", "design": {"channel": "4H-SiC", "host": "Ti", "guest": "Si", "share": 0.3, "nitrogen": 0.3}, "what": "one cell of amorphous Ti₀.₇Si₀.₃O₁.₂₂N₀.₅₂", "formula": "Ti28N20O50Si12", "method": "Quenched from the melt with the learned potential PET-MAD, which also gave the vibrations, and relaxed with its cell in r²SCAN (our DFT code). The gap with vibrations is from one snapshot, so its difference from the gap at rest is noisy. A gap is at Γ. It passes over one filled level for every 20 anions, and up to as many empty ones that are spread over fewer than ten atoms. Our DFT code is version 0.2.0, and VASP is version 6.6.1, in our patched build r10. PET-MAD gives forces in two ways, as the gradient of its energy and by a quicker direct prediction, which needn't agree with it. This cell was quenched with the gradient, and the glasses in the method's own check against measurements with the direct forces. The optical permittivity is from r²SCAN in VASP.", "check_against_measurements": {"summary": "Barriers for holes were compared with 18 photoemission values from three groups, mostly of simple oxides on GaN. A change of insulator within one group's values was 0.63 eV off, against 1.03 eV for predicting no change, but among the metal oxides alone it was hardly better than predicting no change. Barriers for electrons failed the same check (1.6 eV off, no better than no change), and oxynitrides, the interface's own dipole and the other properties are unchecked.", "properties": {"barrier for holes": {"bar": "missed, with an error in a change of 0.63 eV, where 0.5 was allowed and predicting no change gives 1.03", "least_change_taken_as_resolved": "0.65 eV"}}, "failed": {"barrier for electrons": "an error in a change of 1.63 eV, against a bar of 0.50 and 1.60 for predicting no change"}}, "known_limit": "Against 12 measured cases on GaN and SiC, ten of this method's conduction edges were within about 0.8 eV, as often high as low. MgO's was about 3 eV too low, and that of an oxide of Al and Ti 1.5 eV too high. So a change in the barrier for electrons between insulators was no better than predicting none.", "caveats": ["By our own rule, a cell is partly crystallised if its cations' strongest Bragg peak is over half a perfect crystal's. Glassy ones have 0.15 to 0.4 of it, and some lie between.", "The hybrid's gaps of these glasses can miss those of real films by about 2 eV either way. Silica's is 9.9 eV against a measured 8.9 (Afanas'ev and Stesmans, 2000), and MgO's barriers on GaN are 2.3 eV for holes and 0.1 for electrons, against a measured 1.2 and 2.8 (Supardan and colleagues, 2019)."], "quench_ps": 13.8, "partly_crystallised": false, "density_g_cm3": 3.172, "optical_permittivity_zz": 4.708, "gap_ev": {"r2scan": 2.471, "hse06": 3.432, "dielectric_dependent_pbe0": 3.874, "dielectric_dependent_pbe0_with_vibrations": 3.966}, "cations": {"Si": {"anions_around": 4.0, "median_bond_angstrom": 1.644}, "Ti": {"anions_around": 5.107, "median_bond_angstrom": 1.943}}, "largest_force_left_ev_angstrom": 0.044, "structure_from_learned_potential": {"lattice_angstrom": [[11.339, 0.0, 0.0], [0.0, 11.339, 0.0], [0.0, 0.0, 11.339]], "sites_fractional": [["O", 0.5256, 0.2789, 0.8711], ["Ti", 0.1668, 0.3071, 0.2859], ["O", 0.4684, 0.8688, 0.4605], ["N", 0.6565, 0.9681, 0.6021], ["N", 0.524, 0.4206, 0.6595], ["Ti", 0.8967, 0.4437, 0.9404], ["Ti", 0.4013, 0.2221, 0.9876], ["Ti", 0.7418, 0.8147, 0.6172], ["Ti", 0.4846, 0.8021, 0.1025], ["O", 0.7086, 0.5368, 0.2219], ["Ti", 0.8543, 0.8812, 0.4119], ["O", 0.3086, 0.3585, 0.5256], ["N", 0.2031, 0.749, 0.2328], ["O", 0.9063, 0.1989, 0.6124], ["O", 0.833, 0.0428, 0.4104], ["O", 0.4085, 0.8789, 0.2181], ["Si", 0.1671, 0.679, 0.7614], ["N", 0.7417, 0.8095, 0.7968], ["O", 0.8838, 0.4267, 0.3163], ["O", 0.8426, 0.4084, 0.086], ["Si", 0.7814, 0.4142, 0.2173], ["Si", 0.9909, 0.1264, 0.1548], ["Ti", 0.7406, 0.1427, 0.3], ["O", 0.5132, 0.7902, 0.8474], ["N", 0.8895, 0.8817, 0.5764], ["N", 0.7046, 0.2082, 0.6962], ["O", 0.6399, 0.0514, 0.2249], ["Ti", 0.6451, 0.5345, 0.6444], ["N", 0.9173, 0.9877, 0.789], ["O", 0.9757, 0.5155, 0.5147], ["Ti", 0.7163, 0.0415, 0.0758], ["Si", 0.998, 0.433, 0.4004], ["O", 0.2856, 0.3501, 0.1899], ["O", 0.4911, 0.4417, 0.1973], ["O", 0.1627, 0.5563, 0.6827], ["Ti", 0.0231, 0.9335, 0.676], ["N", 0.3463, 0.7621, 0.003], ["Si", 0.388, 0.7231, 0.8617], ["N", 0.7168, 0.7988, 0.4372], ["O", 0.3954, 0.4026, 0.9885], ["Si", 0.1994, 0.0476, 0.4531], ["O", 0.1268, 0.9386, 0.8161], ["O", 0.4783, 0.2242, 0.1266], ["O", 0.3147, 0.3671, 0.7724], ["Ti", 0.2399, 0.5964, 0.2912], ["Ti", 0.1909, 0.7052, 0.0528], ["Si", 0.1029, 0.2553, 0.0161], ["Si", 0.6858, 0.6649, 0.1695], ["N", 0.0624, 0.2585, 0.163], ["O", 0.6441, 0.5522, 0.809], ["O", 0.0278, 0.1194, 0.0034], ["Ti", 0.6114, 0.2886, 0.5884], ["O", 0.6974, 0.1904, 0.0262], ["Ti", 0.5237, 0.9601, 0.8743], ["Ti", 0.5622, 0.742, 0.4206], ["N", 0.6733, 0.0364, 0.8677], ["O", 0.5788, 0.6545, 0.5547], ["O", 0.6181, 0.6752, 0.0403], ["O", 0.2902, 0.7521, 0.7565], ["O", 0.4856, 0.1726, 0.5769], ["O", 0.072, 0.0291, 0.2173], ["O", 0.8395, 0.9337, 0.9905], ["O", 0.5759, 0.917, 0.0419], ["Ti", 0.9536, 0.5931, 0.652], ["Si", 0.3696, 0.4439, 0.1208], ["O", 0.448, 0.9719, 0.7253], ["N", 0.8481, 0.1052, 0.1761], ["N", 0.6866, 0.303, 0.248], ["O", 0.4283, 0.0721, 0.9374], ["O", 0.8085, 0.7356, 0.1608], ["Ti", 0.0242, 0.9629, 0.9299], ["O", 0.4107, 0.5835, 0.8412], ["Si", 0.7883, 0.9391, 0.852], ["Ti", 0.7029, 0.6757, 0.8904], ["O", 0.7953, 0.334, 0.8618], ["O", 0.6886, 0.1885, 0.4674], ["Ti", 0.0871, 0.8697, 0.234], ["O", 0.0406, 0.3596, 0.943], ["O", 0.1459, 0.6524, 0.9001], ["O", 0.3303, 0.0462, 0.5142], ["O", 0.9293, 0.4697, 0.7514], ["Ti", 0.2231, 0.4024, 0.6527], ["O", 0.0191, 0.2878, 0.4344], ["N", 0.8533, 0.614, 0.9406], ["Ti", 0.3284, 0.8216, 0.3443], ["N", 0.1293, 0.4682, 0.3394], ["Ti", 0.4568, 0.4336, 0.813], ["O", 0.968, 0.8146, 0.3166], ["O", 0.8063, 0.6461, 0.6371], ["O", 0.1905, 0.9207, 0.3833], ["O", 0.4751, 0.267, 0.3545], ["O", 0.0505, 0.7426, 0.6977], ["Ti", 0.6724, 0.2132, 0.8696], ["Ti", 0.3669, 0.2212, 0.4626], ["Ti", 0.8351, 0.3315, 0.6923], ["Si", 0.0383, 0.2053, 0.5556], ["O", 0.0428, 0.6096, 0.1081], ["Si", 0.5379, 0.3078, 0.2311], ["N", 0.224, 0.1765, 0.3783], ["O", 0.2976, 0.5668, 0.1337], ["O", 0.2364, 0.2229, 0.9835], ["N", 0.0865, 0.0616, 0.5545], ["O", 0.5788, 0.7257, 0.2452], ["Ti", 0.9345, 0.7057, 0.059], ["Ti", 0.4866, 0.0009, 0.5814], ["O", 0.1075, 0.2922, 0.6469], ["N", 0.3601, 0.6655, 0.3763], ["Ti", 0.7652, 0.086, 0.5688], ["N", 0.0611, 0.8353, 0.0523], ["N", 0.7419, 0.4089, 0.5874]]}, "structure_after_r2scan": {"lattice_angstrom": [[11.427, -0.106, -0.094], [-0.106, 11.135, -0.009], [-0.094, -0.009, 11.345]], "sites_fractional": [["O", 0.5294, 0.2843, 0.8731], ["Ti", 0.1686, 0.307, 0.2883], ["O", 0.4716, 0.8748, 0.4513], ["N", 0.6542, 0.9656, 0.6008], ["N", 0.5263, 0.4221, 0.6513], ["Ti", 0.9006, 0.4479, 0.9464], ["Ti", 0.4002, 0.2234, 0.9866], ["Ti", 0.7299, 0.8071, 0.614], ["Ti", 0.4818, 0.8013, 0.0993], ["O", 0.7115, 0.5402, 0.2248], ["Ti", 0.8567, 0.8766, 0.4132], ["O", 0.3111, 0.3642, 0.5241], ["N", 0.2028, 0.7463, 0.2329], ["O", 0.9092, 0.198, 0.6122], ["O", 0.8305, 0.0398, 0.4089], ["O", 0.4066, 0.8828, 0.2114], ["Si", 0.1681, 0.6818, 0.7572], ["N", 0.7372, 0.8066, 0.7927], ["O", 0.8852, 0.4238, 0.3161], ["O", 0.8417, 0.4091, 0.088], ["Si", 0.7807, 0.4151, 0.218], ["Si", 0.9887, 0.1263, 0.1559], ["Ti", 0.7403, 0.1415, 0.2989], ["O", 0.5128, 0.7885, 0.8535], ["N", 0.8801, 0.8849, 0.579], ["N", 0.708, 0.2052, 0.6966], ["O", 0.6404, 0.0477, 0.2238], ["Ti", 0.6472, 0.5365, 0.6461], ["N", 0.9163, 0.9852, 0.7909], ["O", 0.9765, 0.5122, 0.515], ["Ti", 0.7153, 0.0391, 0.0739], ["Si", 0.0002, 0.4319, 0.3994], ["O", 0.2862, 0.3545, 0.1961], ["O", 0.4915, 0.4459, 0.1985], ["O", 0.1658, 0.5568, 0.6809], ["Ti", 0.0191, 0.9323, 0.6751], ["N", 0.3424, 0.7607, 0.0007], ["Si", 0.3858, 0.7218, 0.8607], ["N", 0.716, 0.7973, 0.4284], ["O", 0.3947, 0.4034, 0.9892], ["Si", 0.1989, 0.0457, 0.4561], ["O", 0.1237, 0.9404, 0.8159], ["O", 0.474, 0.2239, 0.1285], ["O", 0.3224, 0.3576, 0.768], ["Ti", 0.2445, 0.5957, 0.289], ["Ti", 0.1846, 0.7036, 0.0482], ["Si", 0.1042, 0.2565, 0.0194], ["Si", 0.6834, 0.6685, 0.1711], ["N", 0.0631, 0.26, 0.1649], ["O", 0.6404, 0.547, 0.8102], ["O", 0.0263, 0.1186, 0.0055], ["Ti", 0.6199, 0.2862, 0.5858], ["O", 0.6904, 0.1902, 0.0283], ["Ti", 0.5238, 0.9612, 0.8727], ["Ti", 0.5596, 0.7426, 0.4196], ["N", 0.6749, 0.0366, 0.8665], ["O", 0.5883, 0.6767, 0.5696], ["O", 0.6155, 0.6741, 0.0414], ["O", 0.2906, 0.7571, 0.7549], ["O", 0.4876, 0.1724, 0.5785], ["O", 0.064, 0.0269, 0.223], ["O", 0.8366, 0.9286, 0.9899], ["O", 0.5751, 0.9189, 0.0409], ["Ti", 0.9543, 0.5915, 0.651], ["Si", 0.3701, 0.4456, 0.1209], ["O", 0.4478, 0.9672, 0.724], ["N", 0.8458, 0.1072, 0.1746], ["N", 0.6834, 0.304, 0.249], ["O", 0.4283, 0.0728, 0.9331], ["O", 0.8045, 0.7439, 0.1632], ["Ti", 0.0236, 0.9614, 0.929], ["O", 0.4069, 0.5815, 0.8335], ["Si", 0.7869, 0.9377, 0.8511], ["Ti", 0.6986, 0.676, 0.892], ["O", 0.7992, 0.3341, 0.8647], ["O", 0.6915, 0.1871, 0.467], ["Ti", 0.0858, 0.8658, 0.2397], ["O", 0.0427, 0.3622, 0.9461], ["O", 0.1427, 0.6549, 0.8948], ["O", 0.3276, 0.0451, 0.5207], ["O", 0.9342, 0.4711, 0.7557], ["Ti", 0.2281, 0.4022, 0.6527], ["O", 0.0218, 0.2847, 0.4324], ["N", 0.8477, 0.6176, 0.942], ["Ti", 0.3324, 0.8276, 0.3401], ["N", 0.131, 0.4698, 0.3415], ["Ti", 0.4635, 0.4328, 0.8063], ["O", 0.9717, 0.8042, 0.3232], ["O", 0.8092, 0.6451, 0.636], ["O", 0.1923, 0.918, 0.383], ["O", 0.4751, 0.2696, 0.3573], ["O", 0.0523, 0.7449, 0.6914], ["Ti", 0.6736, 0.2163, 0.8712], ["Ti", 0.3686, 0.2236, 0.4664], ["Ti", 0.8388, 0.3297, 0.6959], ["Si", 0.0393, 0.2033, 0.555], ["O", 0.0373, 0.6039, 0.0996], ["Si", 0.5359, 0.3095, 0.233], ["N", 0.2264, 0.1756, 0.3812], ["O", 0.2974, 0.5688, 0.1306], ["O", 0.2356, 0.2217, 0.9884], ["N", 0.0843, 0.0572, 0.5521], ["O", 0.5762, 0.7276, 0.2441], ["Ti", 0.9293, 0.7077, 0.0635], ["Ti", 0.4858, 0.001, 0.5817], ["O", 0.1126, 0.2894, 0.6469], ["N", 0.3684, 0.6692, 0.3728], ["Ti", 0.7683, 0.0792, 0.5677], ["N", 0.0591, 0.8339, 0.054], ["N", 0.7468, 0.4109, 0.5922]]}, "run_times": ["r²SCAN and HSE06 on the channel's crystal in our DFT code (8 atoms): 8 s on 16 vCPUs (Intel Xeon).", "melt and quench of the insulator on the channel with PET-MAD, 10 runs (288 atoms): 726 to 2,466 s each on 16 vCPUs (AMD EPYC, Intel Xeon).", "r²SCAN relaxation of the stack in our DFT code, 10 runs (384 atoms): 196 to 513 s each on 16 vCPUs (AMD EPYC, Intel Xeon).", "melt, quench and vibrations of the glass with PET-MAD, on its energy's gradient, 6 runs (110 atoms): 3,798 to 5,255 s each on 4 vCPUs (AMD EPYC, Intel Xeon).", "r²SCAN relaxation of the glass in our DFT code, 6 runs (110 atoms): 140 to 404 s each on 16 vCPUs (AMD EPYC, Intel Xeon).", "levels of the glass in our DFT code, once with HSE06 and twice with dielectric-dependent PBE0, 6 runs (110 atoms): 355 to 1,153 s each on 16 vCPUs (AMD EPYC, Intel Xeon)."]}